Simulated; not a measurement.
{"step": "SiH2Cl2* → SiH2Cl* + Cl*", "covered_by": "CH2CHCH2*, 6 in the cell, or 5.2 a nm²", "face": "NiSi₂(111)", "about": "Part of a network of reactions for the thermal atomic layer deposition of NiSi2 on itself. The slab was cut from the crystal at rev-vdW-DF2's lattice (a = 5.437 Å), and is 10.9 Å thick, with its lowest 50% of atoms held and Si outermost. In rev-vdW-DF2 it had the lowest surface energy of 18 endings of 9 low-index faces that aren't polar, each in its smallest cell, at chemical potentials midway between those of the film's equilibria with its two neighbouring solids. In rev-vdW-DF2's tests of this slab with Cl, CO and an adatom, a finer k-mesh than the energies' moved an energy of adsorption by up to 0.02 eV (2.5%), a wider cell (where the site was the same) by 0.009 eV (1.1%), and more held layers by 0.01 eV (1.2%), where the percentages are of those energies' mean size.", "method": "Plane-wave PAW DFT in our DFT code. rev-vdW-DF2 made the structures and vibrations, from starts that learned potentials proposed, and r²SCAN+rVV10, optB88-vdW and RPBE are single points on those structures. optB88-vdW is close kin to rev-vdW-DF2, so their agreement shows little. RPBE has no dispersion, so it binds large fragments too weakly, to the slab and to each other. A star marks what is adsorbed. Energies are electronic, with no zero-point energy unless they say so. PET-MAD ran with D3 dispersion. The slab is Ni36Si72, with its lowest 54 atoms held, in a cell of 1.15 nm² by 30 Å, with a dipole correction. Its k-mesh is 2×2 shifted for structures and 3×3 shifted for energies, which are extrapolated from a Gaussian smearing of 0.2 eV. Each energy had a search for lower electronic states. rev-vdW-DF2's also tested for a magnet, and the other methods have spin only where it found one. In a bond or a structure the slab's atoms are marked (s) and the layer's (l), and z is from the slab's highest atom under the layer alone. Atoms count as bonded within 1.22 times the sum of their covalent radii plus 0.1 Å, and hollows of different stacking aren't told apart. Wavenumbers are with the slab held still, so by the reduced mass the stretch of a bond to one of its atoms is too low, by up to about half where that atom is much the lighter. The layer is held still too, so the stretch of a heavy atom's bond to one of its light atoms can be several times too low. The layer's copies are spectators, and whatever the equation names is added to them. Every structure has that same count, which stay whole on the slab but are arranged anew, and its energy is taken against the layer alone, as its own search arranged it, which needn't be the lowest way. What is added can squeeze the spectators into the rest of a small cell, which can cost more than on a wide face at this coverage. Only a metal atom that is added, bare or in a complex, may bond to spectators, and not if one of its ligands is their like. Any other bond to one counts as another species, and so as another step. Whether such a layer would form, or last at a process's temperature, isn't tested here. Each reactant and product is at its lowest found, in a cell of its own with the whole layer. But SiH2Cl2* was sought by landing the free molecule, so a lower form may lie behind a barrier. A path may pass through such a form, and the values still count from the given one.", "the_layer_alone_in_rev-vdW-DF2": {"copies_by_their_bonds": {"C to 1 Si": 4, "C to 1 Si (×3)": 2}, "it_rebuilds_the_face": "It moves atoms of the slab by up to about 0.9 Å."}, "search": "The learned potential PET-MAD began 18 scans and 40 guesses with the bonds half made, tried tops in 96 further arrangements of the spectators, and refined the lowest. DFT tried 1 of its lowest paths, and a lower one may exist. Moves between sites, of the spectators too, are taken to be faster than the step.", "known_errors": ["Against 15 barriers of small molecules on Ru, Rh, Ir and NiAl, derived from measurements (three are those of functionals that match molecular beams, one of them RPBE), the mean absolute error was 0.41 eV (46% of the mean size) in rev-vdW-DF2, 0.50 (55%) in r²SCAN+rVV10, 0.35 (39%) in optB88-vdW and 0.16 (18%) in RPBE. On average rev-vdW-DF2 put the 7 from the gas 0.56 eV (77%) too low, the 5 splittings on the surface 0.29 eV (31%) too low and the 3 recombinations 0.28 eV (22%) too high. In rev-vdW-DF2, 29 differences between them of over 0.2 eV (0.87 on average) were 58% off, and 86% had the right sign. So rev-vdW-DF2 missed our pass mark (0.2 eV and 25%, with differences under 50% off and 85% right in sign). RPBE met it. Trends between faces are barely tested. No measured case had a halogen, a precursor or a large ligand, or was on Mo or a silicide.", "That check is of clean faces. Among spectators only two values were checked, water's binding among O on Ru and CO's barrier to burning among O on Rh (with 0.44 of a layer, against the measured 0.5), and the mean absolute error was 0.18 eV (20% of the mean size) in rev-vdW-DF2, 0.33 (37%) in r²SCAN+rVV10, 0.18 (21%) in optB88-vdW and 0.27 (30%) in RPBE. These are too few for a pass.", "A lower arrangement may exist. A fragment that is no step's reactant has seldom had such a start.", "Of 161 random states and tops on covered faces, a search twice as long from another seed found one lower by over 0.1 eV for 29 (18%), by 1.12 eV at most, and only a higher one for 25. It found one for 1 of the 2 that had none.", "In 14 random cases with no spin in the narrower cells, VASP's r²SCAN+rVV10 gave the saddles' heights over their two ends within 0.008 eV of this program's on average (1.0% of their mean size), and 0.04 eV at worst."], "outcome": "The top is a saddle that was converged on DFT's forces, with a negative curvature along its mode. DFT relaxations from its two sides gave the structures before and after it. Those could stop at 0.05 eV/Å, so either may be a shelf and no true minimum.", "top_above_the_reactants_eV": {"covered": {"rev-vdW-DF2": 1.64, "r²SCAN+rVV10": 1.6, "optB88-vdW": 1.7, "RPBE": 2.12, "range": "0.52 eV, 29% of their mean size (0.10 eV without RPBE)"}, "clean": {"rev-vdW-DF2": 0.58, "r²SCAN+rVV10": 0.68, "optB88-vdW": 0.6, "RPBE": 0.85}}, "top_above_the_free_molecule_eV": {"covered": {"rev-vdW-DF2": 1.25, "r²SCAN+rVV10": 1.2, "optB88-vdW": 1.18, "RPBE": 2.29, "range": "1.11 eV, 75% of their mean size (0.07 eV without RPBE)", "signs": "agree"}, "clean": {"rev-vdW-DF2": 0.22, "r²SCAN+rVV10": 0.31, "optB88-vdW": 0.15, "RPBE": 1.04}}, "top_above_the_products_eV": {"covered": {"rev-vdW-DF2": 2.1, "r²SCAN+rVV10": 2.33, "optB88-vdW": 2.05, "RPBE": 1.38, "range": "0.95 eV, 48% of their mean size (0.28 eV without RPBE)"}, "clean": {"rev-vdW-DF2": 1.45, "r²SCAN+rVV10": 1.69, "optB88-vdW": 1.45, "RPBE": 1.58}}, "reaction_energy_eV": {"covered": {"rev-vdW-DF2": -0.46, "r²SCAN+rVV10": -0.73, "optB88-vdW": -0.35, "RPBE": 0.74, "range": "1.47 eV, 258% of their mean size (0.38 eV without RPBE)", "signs": "differ, but only by RPBE's"}, "clean": {"rev-vdW-DF2": -0.87, "r²SCAN+rVV10": -1.01, "optB88-vdW": -0.86, "RPBE": -0.74}}, "rates": {"about": "By transition-state theory, at kT/h over the highest in free energy of the top and the two sides, with no tunnelling, diffusion or count of equivalent paths. Where two fragments meet, a constant is per site, and is to be multiplied by both coverages. The adsorbate's atoms vibrate harmonically on a rigid slab, with imaginary modes and those under 50 cm⁻¹ raised to that, which understates the entropy of what is loosely bound. They leave out the layer's own vibrations and the entropy of its arrangements.", "°C": [200, 300, 400], "forward": {"rev-vdW-DF2_zero_point_change_to_the_top_eV": -0.08, "rev-vdW-DF2_prefactor_over_the_top_at_300_°C_per_s": "6.5e+12", "log10_rate_constant_per_s": {"rev-vdW-DF2": [-3.8, -0.9, 1.2], "r²SCAN+rVV10": [-3.4, -0.5, 1.5], "optB88-vdW": [-4.6, -1.5, 0.7], "RPBE": [-9.0, -5.1, -2.4], "range": [5.6, 4.6, 3.9], "range_without_RPBE": [1.2, 1.0, 0.8]}}, "backward": {"rev-vdW-DF2_zero_point_change_to_the_top_eV": -0.08, "rev-vdW-DF2_prefactor_over_the_top_at_300_°C_per_s": "2.6e+14", "log10_rate_constant_per_s": {"rev-vdW-DF2": [-7.2, -3.3, -0.6], "r²SCAN+rVV10": [-9.6, -5.3, -2.3], "optB88-vdW": [-6.7, -2.9, -0.3], "RPBE": [0.5, 3.0, 4.8], "range": [10.1, 8.3, 7.1], "range_without_RPBE": [2.9, 2.4, 2.0]}}, "from_the_gas": {"about": "Of an ideal gas that is trapped at every collision, and then either leaves or takes this step, on 15 sites a nm². It assumes a free way to where the path begins, which may be a ready hole in the layer, so the real chance may be orders of magnitude lower.", "collisions_per_site_and_s_at_10_Pa": [8000.0, 7300.0, 6700.0], "log10_chance_per_collision_if_the_way_in_is_free": {"rev-vdW-DF2": [-16.1, -13.7, -11.9], "r²SCAN+rVV10": [-15.6, -13.2, -11.5], "optB88-vdW": [-15.3, -13.0, -11.3], "RPBE": [-27.2, -22.8, -19.7], "range": [11.9, 9.8, 8.4], "range_without_RPBE": [0.8, 0.7, 0.6]}}}, "in_rev-vdW-DF2": {"apart": {"SiH2Cl2*": "it lies clear of the slab", "Cl*": "Cl to 1 Si", "SiH2Cl*": "Si to 1 Si"}, "along_the_path": {"before": {"eV_against_the_top_on_the_structures_mesh": -1.44, "parting_Cl1–Si2_Å": 2.06, "bonded": "it lies clear of the slab"}, "top": {"eV_against_the_top_on_the_structures_mesh": 0.0, "parting_Cl1–Si2_Å": 2.93, "bonded": "Cl to 1 Si"}, "after": {"eV_against_the_top_on_the_structures_mesh": -0.02, "parting_Cl1–Si2_Å": 3.55, "bonded": "Cl to 1 Si"}}, "at_the_top": {"bonds_to_the_slab_Å": {"Cl1–Si(s)": [2.25]}, "own_bonds_Å": {"Si2–H3": 1.5, "Si2–H4": 1.5, "Si2–Cl5": 2.09}, "bader_charge_e": -0.66, "bader_charges_e": {"Cl1": -0.68, "Si2": 2.02, "H3": -0.62, "H4": -0.63, "Cl5": -0.74}, "work_function_eV": {"the_layer_alone": 3.99, "with_it": 4.52}, "moment_of_the_cell_μB": 0.76, "wavenumbers_cm-1": "76i 2 43 46 58 115 144 162 179 479 633 678 871 2087 2141", "to_the_nearest_spectators_Å": ["Cl1–H(l) 2.40", "Cl1–H(l) 2.45", "Cl1–H(l) 2.64"], "structure_Å": "Cl1 0.00 0.00 1.52; Si2 1.06 0.82 4.13; H3 0.86 -0.35 5.04; H4 2.49 0.88 3.69; Cl5 0.75 2.56 5.25; Si(s) -0.17 -0.61 -0.64; H(l) -0.60 -2.30 1.23; H(l) 2.26 -0.92 1.32; H(l) -2.33 1.24 1.45"}}, "notes": ["The two faces' tops are bound in unlike ways, so their difference includes a change of path.", "In RPBE the reactant lies above the free molecule at this structure, so barriers and rates from that state mean little there."], "doubts": ["Some of these results are doubtful; see the notes after them."], "notes_on_the_results": {"doubts": ["SiH2Cl2*, with the layer, moves an atom of the slab by about 0.92 Å, so it doesn't simply lie on the face as that was cut.", "Cl*, with the layer, moves an atom of the slab by about 1.21 Å, so it doesn't simply lie on the face as that was cut.", "SiH2Cl*, with the layer, moves an atom of the slab by about 1.06 Å, so it doesn't simply lie on the face as that was cut.", "The top, with the layer, moves an atom of the slab by about 1.13 Å, so it doesn't simply lie on the face as that was cut.", "In rev-vdW-DF2 the minimum just after the top is shallow, and lies about 2.08 eV above the products' own states. The way on from there wasn't followed, so the barrier may be too low.", "Past the top one product has yet to bond to the surface. DFT didn't follow the rest of the way, so the barrier may be too low."]}, "run_times": ["a search for a fragment's layers with the learned potential PET-MAD (196 atoms): 9,263 s on 16 vCPUs (AMD EPYC).", "anneals by molecular dynamics, and relaxations with a learned potential, and not DFT (156 atoms): 119 s on one shared H100.", "relaxations with a learned potential, and not DFT (156 atoms): 1 s on one shared H100.", "rev-vdW-DF2 relaxation of a slab in our DFT code, 5 runs (156 atoms): 159 to 388 s each on 16 vCPUs (AMD EPYC).", "rev-vdW-DF2 single point on a slab in our DFT code, with a search for lower electronic states, 3 runs (156 to 161 atoms): 41 to 1,984 s each on 16 vCPUs (AMD EPYC, Intel Xeon).", "a search for a fragment's poses with the learned potential PET-MAD (113 atoms): 754 s on 16 vCPUs (AMD EPYC).", "a search for a step's saddles with the learned potential PET-MAD, 2 runs (113 to 161 atoms): 2,243 to 4,794 s each on 16 vCPUs (AMD EPYC).", "a search for a fragment's poses among spectators with the learned potential PET-MAD (161 atoms): 2,588 s on 16 vCPUs (Intel Xeon).", "rev-vdW-DF2 search for a saddle and its ends in our DFT code, with the learned potential PET-MAD choosing the steps, 2 runs (161 atoms): 1,866 to 3,679 s each on 16 vCPUs (Intel Xeon).", "r²SCAN+rVV10 single point on a slab in our DFT code, with a search for lower electronic states (156 atoms): 301 s on 16 vCPUs (AMD EPYC).", "optB88-vdW single point on a slab in our DFT code, with a search for lower electronic states (156 atoms): 101 s on 16 vCPUs (AMD EPYC).", "RPBE single point on a slab in our DFT code, with a search for lower electronic states (156 atoms): 98 s on 16 vCPUs (AMD EPYC).", "r²SCAN+rVV10 single point on a slab in our DFT code, with a search for lower electronic states, 2 runs (161 atoms): 285 to 716 s each on 32 vCPUs (AMD EPYC, Intel Xeon).", "optB88-vdW single point on a slab in our DFT code, with a search for lower electronic states, 2 runs (161 atoms): 225 to 296 s each on 32 vCPUs (AMD EPYC, Intel Xeon).", "RPBE single point on a slab in our DFT code, with a search for lower electronic states, 2 runs (161 atoms): 142 to 264 s each on 32 vCPUs (AMD EPYC, Intel Xeon).", "rev-vdW-DF2 force constants of an adsorbate by finite differences in our DFT code, 2 runs (161 atoms): 554 to 2,079 s each on 16 vCPUs (AMD EPYC, Intel Xeon).", "rev-vdW-DF2 single point on a slab in our DFT code, with a search for lower electronic states (161 atoms): 854 s on 32 vCPUs (Intel Xeon)."]}